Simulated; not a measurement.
{"formula": "Mn2Te3", "space_group": "P6_3/mcm", "property": "electric field gradients and quadrupole couplings", "method": {"name": "r²SCAN", "program": "dft", "known_error": "In our tests on 74 crystals, none a known magnet or with a U, 83 quadrupole couplings lay typically 10% from the measured ones, but small ones can be far off, and in four salts with nearly degenerate d orbitals Fe's Mössbauer splittings were mostly 1.6 to 3 times too large."}, "notes": ["The gradients are for atoms at rest. Vzz is the tensor's principal value of largest size. A coupling is the size of eQVzz/h, for the isotope's tabulated quadrupole moment Q (Stone, IAEA, INDC(NDS)-0833, 2021).", "Spin–orbit coupling is left out, which can move the gradients at and beside Te. In our tests it moved some heavy elements' by next to nothing, and Bi's in Bi₂Se₃ by over half.", "The gradients are those of the magnetic state, whose order, uneven filling of the orbitals or slight distortion can give a site a gradient or an asymmetry that the structure's symmetry forbids. Where it makes a site's atoms differ, the largest is given. An NQR line leaves out the hyperfine field of that order, which would split it.", "The remaining notes are on the crystal's structure and ground state.", "r²SCAN can give a metal moments that are too large, or that the real one lacks, and can choose the wrong order.", "r²SCAN's large moments on Mn made several metals' volumes over 5% too large in our tests."], "caution": "Some of these results are doubtful; see the notes after them.", "structure": {"cell": {"a": 6.914, "c": 6.271}, "sites": [["Mn", "4d", "1/3", "2/3", 0], ["Te", "6g", 0.3212, 0, 0.25]], "relaxed_in": "r²SCAN", "starting_structure": "a calculated one from the Alexandria database"}, "values": {"sites": {"Mn": {"Vzz_1e21_V_per_m2": -0.09, "asymmetry": 0.0, "Vzz_axis": "along c (towards a neighbouring Mn)", "isotope": "55Mn", "quadrupole_coupling_size_MHz": 0.694, "highest_NQR_line_MHz": 0.208}, "Te": {"Vzz_1e21_V_per_m2": 12.5, "asymmetry": 0.84}}}, "ground_state": {"method": "r²SCAN", "program": "dft", "energy_above_hull_meV_per_atom": 74, "magnetic_order": "ferromagnetic"}, "notes_on_the_results": {"notes": ["By Löwdin's projections, Mn's d orbitals hold 5.44 electrons, and dxy + dx²−y² − (dxz + dyz)/2 − dz² is −0.02, with z along the axis of Vzz. These counts move charge from anions to cations, so they compare only between sites with like neighbours, and to about 0.03 electron. A positive imbalance makes Vzz more positive, but uneven p orbitals, which aren't counted, often outweigh it.", "At Te, a coarser mesh of k-points may change the gradient by up to a quarter, or by 0.04 × 10²¹ V/m² where it is small.", "Where the asymmetry is near 1, Vzz's sign and axis say little.", "The remaining notes are on the crystal's structure and ground state.", "Another structure of this formula, one built by analogy with a form of Cr₂Te₃, in space group P-31c, lies 44 meV per atom below the crystal."]}, "run_times": {"this_property": ["r²SCAN single point with electric field gradients, 2 runs (10 atoms, spin-polarised): 18 s (810 k-points) and 37 s (1,872 k-points) on 16 vCPUs (AMD EPYC).", "r²SCAN single point (10 atoms, 392 k-points, spin-polarised): 1.7 min on 4 vCPUs (Intel Xeon).", "Together these used 21 vCPU-minutes."]}}